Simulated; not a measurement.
{"formula": "Tl2AgLuCl6", "space_group": "P-1", "property": "electric field gradients and quadrupole couplings", "method": {"name": "r²SCAN+rVV10", "program": "dft", "known_error": "In our tests on 74 crystals, 83 quadrupole couplings of various elements lay typically 10% from the measured ones, and within 25% four times in five, though small ones can be far off."}, "notes": ["The gradients are for atoms at rest. Vzz is the tensor's principal value of largest size. A coupling is the size of eQVzz/h, for the isotope's tabulated quadrupole moment Q (Stone, IAEA, INDC(NDS)-0833, 2021). A site's number counts its element's sites in the structure's order.", "Spin–orbit coupling is left out, which can move the gradients at and beside Tl and Lu. In our tests it moved some heavy elements' by next to nothing, and Bi's in Bi₂Se₃ by over half.", "We haven't compared a gradient at Tl with measurement, so the known error doesn't cover it.", "The remaining notes are on the crystal's structure and ground state.", "r²SCAN+rVV10 puts Cu's and Ag's filled d levels too high, so such a compound's gap is typically 1 to 2 eV too narrow, and can close.", "With spin–orbit coupling a gap in r²SCAN+rVV10 is usually too narrow, so it needn't be nearer the real one than the gap without."], "values": {"sites": {"Tl": {"Vzz_1e21_V_per_m2": -5.6, "asymmetry": 0.22}, "Ag": {"Vzz_1e21_V_per_m2": 2.78, "asymmetry": 0.34}, "Lu": {"Vzz_1e21_V_per_m2": 2.22, "asymmetry": 0.15, "isotope": "175Lu", "quadrupole_coupling_size_MHz": 188, "highest_NQR_line_MHz": 40.1}, "Cl1": {"Vzz_1e21_V_per_m2": 5.41, "asymmetry": 0.25, "Vzz_axis": "at 15° to its shortest bond (to Lu)", "isotope": "35Cl", "quadrupole_coupling_size_MHz": 10.7, "highest_NQR_line_MHz": 5.4}, "Cl2": {"Vzz_1e21_V_per_m2": 4.62, "asymmetry": 0.04, "Vzz_axis": "along its bonds to Ag and Lu", "isotope": "35Cl", "quadrupole_coupling_size_MHz": 9.12, "highest_NQR_line_MHz": 4.56}, "Cl3": {"Vzz_1e21_V_per_m2": 5.21, "asymmetry": 0.32, "Vzz_axis": "at 14° to its shortest bond (to Lu)", "isotope": "35Cl", "quadrupole_coupling_size_MHz": 10.3, "highest_NQR_line_MHz": 5.23}}}, "structure": {"cell": {"a": 7.251, "b": 7.28, "c": 7.17, "alpha": 117.89, "beta": 118.64, "gamma": 59.18}, "sites": [["Tl", "2i", 0.2386, 0.2637, 0.7577], ["Ag", "1h", 0.5, 0.5, 0.5], ["Lu", "1a", 0, 0, 0], ["Cl", "2i", 0.2046, 0.8392, 0.3287], ["Cl", "2i", 0.214, 0.2694, 0.2096], ["Cl", "2i", 0.312, 0.6989, 0.824]], "relaxed_in": "r²SCAN+rVV10", "starting_structure": "a guess, made by putting other elements into another crystal's structure, and relaxing or resizing it with learned potentials"}, "ground_state": {"method": "r²SCAN+rVV10", "program": "dft", "energy_above_hull_meV_per_atom": 11, "magnetic_order": "none"}, "notes_on_the_results": {"notes": ["By Löwdin's projections, Cl1's p orbital along the axis of Vzz holds 1.79 electrons, and the two across it 1.85 each on average; Cl2's p orbital along the axis of Vzz holds 1.79 electrons, and the two across it 1.84 each on average; Cl3's p orbital along the axis of Vzz holds 1.79 electrons, and the two across it 1.84 each on average. These counts move charge from anions to cations, so they compare only between sites with like neighbours, and to about 0.03 electron. In our tests an imbalance of under 0.2 electron followed the gradient poorly.", "The remaining notes are on the crystal's structure and ground state.", "The crystal's relaxation began in space group P-1 with 20 atoms in the primitive cell, and ended within 0.03 Å of a smaller cell in that group."]}, "run_times": {"this_property": ["r²SCAN+rVV10 single point with electric field gradients (10 atoms, 150 k-points): 11 s on 16 vCPUs (Intel Xeon).", "r²SCAN+rVV10 single point (10 atoms, 150 k-points): 18 s on 16 vCPUs (Intel Xeon).", "Together these used 7.7 vCPU-minutes."]}}